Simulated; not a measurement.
{"formula": "C10H12MnN2O6", "space_group": "C2/c", "property": "magnetocrystalline anisotropy and orbital moments", "method": {"name": "r²SCAN with spin–orbit coupling, in the projected form, by second variation", "program": "dft", "known_error": "On insulators with first-row d³ or high-spin d⁵ ions in our tests, it missed the measured anisotropy by up to 0.35 meV per magnetic atom. On eight of those in the DFT code, second variation missed by up to 0.13 meV, which was half of that crystal's measured value, and gave the wrong sign for one with a tiny anisotropy. r²SCAN has no unique form for spins that can tilt. On 60 random magnets with small cells, in the DFT code but with older PAW data and coarser k-meshes, the spin–orbit part in its multicollinear form, which we trust less, differed from the projected form's by a median of 21%, and had the other sign for 6. In the projected form, second variation came within 10% of self-consistent runs for 56 of the 58 of those that had both."}, "notes": ["The anisotropy is for 0 K, and includes the dipolar energy.", "The remaining notes are on the crystal's structure and ground state.", "Without a U, the gap in r²SCAN+rVV10 of a compound with moments on an open d shell can be several times too narrow.", "r²SCAN+rVV10 can choose the wrong magnetic order, or give one to a crystal that really has none."], "caution": "Some of these results are doubtful; see the notes after them.", "structure": {"cell": {"a": 12.661, "b": 9.794, "c": 8.248, "beta": 91.51}, "sites": [["N", "8f", 0.1247, 0.1904, 0.385], ["H", "8f", 0.0753, 0.387, 0.1339], ["H", "8f", 0.0891, 0.51, 0.386], ["H", "8f", 0.112, 0.0964, 0.4342], ["H", "8f", 0.213, 0.4131, 0.133], ["H", "8f", 0.2216, 0.4592, 0.4174], ["H", "8f", 0.2509, 0.1912, 0.2244], ["Mn", "4e", 0, 0.8488, 0.25], ["C", "8f", 0.116, 0.1243, 0.0938], ["C", "8f", 0.1139, 0.3034, 0.4739], ["C", "8f", 0.1439, 0.4251, 0.373], ["C", "8f", 0.1493, 0.3688, 0.201], ["C", "8f", 0.166, 0.215, 0.2243], ["O", "8f", 0.0856, 0.3071, 0.6175], ["O", "8f", 0.0906, 0.0043, 0.1334], ["O", "8f", 0.1108, 0.1712, 0.9523]], "relaxed_in": "r²SCAN+rVV10", "starting_structure": "a measured one from the Crystallography Open Database"}, "values": {"anisotropy_constant_MJ_per_m3": 0.014, "anisotropy_energy_meV_per_magnetic_atom": 0.023, "easy_axis": "[1 0 −0.14]", "hard_axis": "[0.08 0 1]", "direction_is_clear_of_the_known_error": false}, "ground_state": {"method": "r²SCAN+rVV10", "program": "dft", "energy_above_hull_meV_per_atom": 132, "magnetic_order": "antiferromagnetic"}, "notes_on_the_results": {"notes": ["In the calculated order, spins are opposed in all of the Mn–Mn pairs at 5.08 Å. The real crystal's pattern can be another.", "Spin–orbit coupling is added to the collinear state by second variation. In r²SCAN the spin moments within atomic spheres are Mn ±4.24 μB. Without spin–orbit coupling, and on a rough k-mesh, the gap is about 3.2 eV.", "The easiest direction comes out as [1 0 −0.14]. Spins along b cost 0.0230 meV per magnetic atom more, and along [0.08 0 1], the hardest, 0.0362. The barrier between the first two is K = 0.0144 MJ/m³. K is less than semilocal functionals usually miss by in an insulator, so which direction is easier isn't settled.", "In meV per magnetic atom, the energy along b less that along [1 0 −0.14] is made of +0.0158 from spin–orbit coupling in second variation and +0.0071 from the dipolar fields between the atoms (without a sample's shape). Half the change in each element's spin–orbit energy is N −0.0002, H +0.0000, Mn +0.0096, C +0.0010, O +0.0055. That splits what two elements cause together equally between them, and would add up to the first part if second order were exact.", "Orbital moments projected on orthogonalised (Löwdin) atomic orbitals are all under 0.002 μB.", "The dipolar part is summed over the spin density of the run without spin–orbit coupling. It leaves out each atom's field on itself, taking an atom to be all the points that lie nearest to it. With touching spheres as the atoms, it would be +0.0077 meV per magnetic atom, in place of +0.0071.", "In its projected form, r²SCAN sees the spin density only along the direction that is being tested, so a tilt of the spins away from that direction has no exchange field.", "The finest k-mesh has 216 points, with a smearing of 0.05 eV. The directions are compared by their free energies at that smearing. The PAW data and the cutoff, of 594 eV, are the defaults of the DFT code.", "The remaining notes are on the crystal's structure and ground state.", "Its volume ends 6% smaller than in the measured structure from which it began. The calculation leaves out thermal and zero-point expansion."]}, "run_times": {"this_property": ["r²SCAN single point (62 atoms, 3×3×3 k-mesh, spin-polarised): 37 s on 8 vCPUs (Intel Xeon).", "NumPy and SciPy, dipolar sum over the spin density: 61 s on 8 vCPUs (Intel Xeon).", "r²SCAN single point with force-theorem magnetic anisotropy, continued from the converged state (62 atoms, 3×3×3 k-mesh, 6×6×6 k-mesh for the non-self-consistent bands, spin-polarised): 4.8 min on 8 vCPUs (Intel Xeon).", "Together these used 52 vCPU-minutes."]}}